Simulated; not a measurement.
{"formula": "VCl3·6H2O", "space_group": "P2_1/c", "property": "magnetic ground state among collinear orders", "method": {"name": "r²SCAN+U+rVV10 (U = 1 eV on V)", "program": "dft", "known_error": "On oxides and halides with a U in our tests, it told rightly whether a magnet has a net moment or is an antiferromagnet in 158 of 184, missed measured ordered moments by 0.3 μB on average, and gave an order to 10 of 11 that really have none. Its competing phases and elements may have used any of our builds. Put on one zero, their energies agreed within 0.13 meV per atom in nine of ten, but about one magnetic run in fifty ended in another state."}, "notes": ["The moments are spins alone, and a site's is that within a sphere whose radius is about 0.4 of its atom's shortest bond.", "In our tests on oxides, the gap in r²SCAN with a U missed measured ones by 0.5 eV on average, and was about as often too wide as too narrow."], "caution": "Some of these results are doubtful; see the notes after them.", "structure": {"cell": {"a": 6.44, "b": 6.236, "c": 11.555, "beta": 97.56}, "sites": [["V", "2a", 0, 0, 0], ["O", "4e", 0.0869, 0.2266, 0.4299], ["O", "4e", 0.1782, 0.6626, 0.4012], ["O", "4e", 0.2055, 0.4995, 0.1972], ["H", "4e", 0.0112, 0.6291, 0.1185], ["H", "4e", 0.1989, 0.6018, 0.3233], ["H", "4e", 0.208, 0.1579, 0.6944], ["H", "4e", 0.2242, 0.1579, 0.4505], ["H", "4e", 0.3052, 0.7388, 0.4343], ["H", "4e", 0.3307, 0.5416, 0.1638], ["Cl", "2d", 0.5, 0, 0.5], ["Cl", "4e", 0.2835, 0.014, 0.1555]], "relaxed_in": "r²SCAN+U+rVV10 (U = 1 eV on V)", "starting_structure": "a calculated one from the Materials Project"}, "values": {"magnetic_order": "ferromagnetic", "kind_of_order_is_decided_in_this_method": false, "net_moment_μB_per_formula_unit": 2.0, "magnetisation_T": 0.1, "site_moments_μB": {"V": 1.55}, "list_of_orders": [{"order": "parallel spins", "energy_meV_per_magnetic_atom": 0}, {"order": "spins opposed in all of the V–V pairs at 6.24 Å, none at 6.44 Å and half at 6.56 Å", "energy_meV_per_magnetic_atom": 0.0}, {"order": "spins opposed in none of the V–V pairs at 6.24 Å, all at 6.44 Å and none at 6.56 Å", "energy_meV_per_magnetic_atom": 0.0}, {"order": "spins opposed in none of the V–V pairs at 6.24 Å, none at 6.44 Å and half at 6.56 Å", "energy_meV_per_magnetic_atom": 0.1}]}, "ground_state": {"method": "r²SCAN+U+rVV10", "program": "dft", "energy_above_hull_meV_per_atom": 0}, "notes_on_the_results": {"notes": ["By their coarse meshes of k-points, the list's energies can be several meV off.", "The lowest orders that were compared lie within 1 meV per magnetic atom of each other, so in this method the crystal would order only below about 10 K, if at all, unless other pairs of spins couple more strongly.", "The magnetic order is undecided, since the lowest states are too close to rank with confidence. One of them has opposed spins and no net moment, and the values are for another.", "This is the lowest state found from nine collinear starts. The list's distances and energies, per V, are from rougher runs with fewer k-points, on the structure relaxed from parallel spins. With the full k-points, and relaxed only where that promised a gain, the best other state lies within 0.1 meV per V of it. The gap depends on the order: in r²SCAN+U+rVV10 and on the same k-points, another state, with opposed spins and no net moment, has a gap that is 0.07 eV wider. The list leaves out further states, from +0.1 up.", "The electrons with a U may settle in several states, and this is the lowest that a search found in this cell."]}}